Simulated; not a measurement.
{"formula": "Mn3TeO6", "space_group": "R-3", "property": "electric field gradients and quadrupole couplings", "method": {"name": "r²SCAN+U (U = 1.7 eV on Mn)", "program": "dft", "known_error": "In our tests on 74 crystals, none a known magnet or with a U, 83 quadrupole couplings lay typically 10% from the measured ones, but small ones can be far off, and in four salts with nearly degenerate d orbitals Fe's Mössbauer splittings were mostly 1.6 to 3 times too large."}, "notes": ["The gradients are for atoms at rest. Vzz is the tensor's principal value of largest size. A coupling is the size of eQVzz/h, for the isotope's tabulated quadrupole moment Q (Stone, IAEA, INDC(NDS)-0833, 2021). A site's number counts its element's sites in the structure's order.", "Spin–orbit coupling is left out, which can move the gradients at and beside Te. In our tests it moved some heavy elements' by next to nothing, and Bi's in Bi₂Se₃ by over half.", "The gradients are those of the magnetic state, whose order, uneven filling of the orbitals or slight distortion can give a site a gradient or an asymmetry that the structure's symmetry forbids. Where it makes a site's atoms differ, the largest is given. An NQR line leaves out the hyperfine field of that order, which would split it.", "The remaining notes are on the crystal's structure and ground state.", "In our tests on oxides of divalent Mn or Ni, the gap in r²SCAN with a U was mostly too narrow, by up to 1.8 eV.", "r²SCAN+U can choose the wrong magnetic order, or give one to a crystal that really has none."], "structure": {"cell": {"a": 8.885, "c": 10.714}, "sites": [["Mn", "18f", 0.0382, 0.264, 0.2134], ["Te", "3a", 0, 0, 0], ["Te", "3b", 0, 0, 0.5], ["O", "18f", 0.0265, 0.1831, 0.889], ["O", "18f", 0.0318, 0.1974, 0.403]], "relaxed_in": "r²SCAN+U (U = 1.7 eV on Mn)", "starting_structure": "a measured one from the Crystallography Open Database"}, "values": {"sites": {"Mn": {"Vzz_1e21_V_per_m2": -2.6, "asymmetry": 0.7, "Vzz_axis": "at right angles to c", "isotope": "55Mn", "quadrupole_coupling_size_MHz": 20.7, "highest_NQR_line_MHz": 5.76}, "Te1": {"Vzz_1e21_V_per_m2": -0.91, "asymmetry": 0.26}, "Te2": {"Vzz_1e21_V_per_m2": 1.02, "asymmetry": 0.17}, "O1": {"Vzz_1e21_V_per_m2": 10.2, "asymmetry": 0.19, "isotope": "17O", "quadrupole_coupling_size_MHz": 6.3, "highest_NQR_line_MHz": 1.88}, "O2": {"Vzz_1e21_V_per_m2": 10.1, "asymmetry": 0.12, "isotope": "17O", "quadrupole_coupling_size_MHz": 6.24, "highest_NQR_line_MHz": 1.87}}}, "ground_state": {"method": "r²SCAN+U", "program": "dft", "energy_above_hull_meV_per_atom": 9, "magnetic_order": "antiferromagnetic"}, "notes_on_the_results": {"notes": ["By Löwdin's projections, Mn's d orbitals hold 5.22 electrons, and dxy + dx²−y² − (dxz + dyz)/2 − dz² is −0.02, with z along the axis of Vzz. These counts move charge from anions to cations, so they compare only between sites with like neighbours, and to about 0.03 electron. A positive imbalance makes Vzz more positive, but uneven p orbitals, which aren't counted, often outweigh it."]}, "run_times": {"this_property": ["r²SCAN+U single point with electric field gradients (40 atoms, 108 k-points, spin-polarised): 63 s on 16 vCPUs (AMD EPYC).", "r²SCAN+U single point (40 atoms, 108 k-points, spin-polarised): 66 s on 16 vCPUs (AMD EPYC).", "Together these used 34 vCPU-minutes."]}}